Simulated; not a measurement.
{"formula": "Zr6Co5Ru", "space_group": "Cmmm", "property": "plasma frequency and Fermi velocity", "method": {"name": "r²SCAN", "program": "The DFT code and BoltzTraP2 26.3.1", "known_error": "In our tests on 28 metals, its plasma frequencies missed the measured ones by 13% in the median and were mostly too high, most of all in the magnets Fe and FeSn, at 1.7 and 2.6 times the measured."}, "notes": ["BoltzTraP2 interpolated the bands from 3381 irreducible k-points. The sums over the Fermi surface are at 300 K, without spin–orbit coupling. The plasma frequency is Drude's, unscreened. All electrons are taken to have one mean free path λ, which isn't calculated. Correlations that make electrons heavier are left out.", "These are the figures of the magnetic order that is given, and can change much with that order.", "The remaining notes are on the crystal's structure and ground state.", "r²SCAN puts the magnetic metals Cr, Fe and Co too low in energy beside many of their compounds, so one that has been made can seem unstable, most of all where that element is among its competing phases.", "r²SCAN can give a metal moments that are too large, or that the real one lacks, and can choose the wrong order."], "structure": {"cell": {"a": 4.554, "b": 13.683, "c": 6.425}, "sites": [["Zr", "4k", 0, 0, 0.248], ["Zr", "8n", 0, 0.3325, 0.2491], ["Co", "2b", 0.5, 0, 0], ["Co", "4i", 0, 0.1656, 0], ["Co", "4j", 0, 0.1671, 0.5], ["Ru", "2c", 0.5, 0, 0.5]], "relaxed_in": "r²SCAN", "starting_structure": "a calculated one from the Alexandria database"}, "values": {"plasma_frequency_eV": 3.88, "rms_fermi_velocity_1e5_m_per_s": 4.14, "resistivity_times_mean_free_path_1e-16_ohm_m2": 14.9, "lowest_plasma_frequency_eV": 3.79, "highest_plasma_frequency_eV": 3.95, "resistivity_times_mean_free_path_along_best_axis_1e-16_ohm_m2": 14.1, "resistivity_times_mean_free_path_along_worst_axis_1e-16_ohm_m2": 15.3, "spin_polarisation_of_current_percent": 21}, "ground_state": {"method": "r²SCAN", "program": "dft", "energy_above_hull_meV_per_atom": 7, "magnetic_order": "ferromagnetic"}, "notes_on_the_results": {"notes": ["The plasma frequency is 3.95 eV along a, 3.88 along c and 3.79 along b, with a root mean square of 3.88.", "The resistivity times λ is 14.1 × 10⁻¹⁶ Ω m² along a, 15.3 along c and 15.3 along b, with a harmonic mean of 14.9.", "The mean plasma frequency is 3.02 eV for the majority spin and 2.43 eV for the minority spin, which add in squares. In these sums the two spins have 0.44 and 0.12 states per eV and atom, with root-mean-square velocities of 3.62 and 5.68 × 10⁵ m/s. With one relaxation time, the current's spin polarisation is 21%, in favour of the majority spin."]}, "run_times": {"this_property": ["r²SCAN single point with band energies, 19 runs (12 atoms, 432 k-points, spin-polarised): from 32 s (bands at 192 k-points) to 55 s (bands at 422 k-points) on 16 vCPUs, summing to 13 min.", "BoltzTraP2, band interpolation and Boltzmann transport, 4 runs (12 atoms, 17 bands): from 7 s (80 irreducible k-points) to 14 s (1,222 irreducible k-points) on 4 vCPUs (AMD EPYC), summing to 37 s.", "BoltzTraP2, band interpolation and Boltzmann transport (12 atoms, 17 bands, 3,381 irreducible k-points): 44 s on 32 vCPUs (Intel Xeon).", "Together these used 3.9 vCPU-hours."]}}